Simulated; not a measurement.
{"formula": "TaPd7Pt4", "space_group": "P-1", "property": "electric field gradients and quadrupole couplings", "method": {"name": "r²SCAN", "program": "our DFT code", "known_error": "These runs use's own PAW data, which differ from the ground state's."}, "notes": ["The gradients are for atoms at rest. Vzz is the tensor's principal value of largest size. A coupling is the size of eQVzz/h, for the isotope's tabulated quadrupole moment Q (Stone, IAEA, INDC(NDS)-0833, 2021). A site's number counts its element's sites in the structure's order.", "Spin–orbit coupling is left out, which can move the gradients at and beside Ta and Pt. In our tests it moved some heavy elements' by next to nothing, and Bi's in Bi₂Se₃ by over half."], "caution": "Some of these results are doubtful; see the notes after them.", "values": {"sites": {"Ta": {"Vzz_1e21_V_per_m2": -14.3, "asymmetry": 0.8, "isotope": "181Ta", "quadrupole_coupling_size_MHz": 1098, "highest_NQR_line_MHz": 219}, "Pd1": {"Vzz_1e21_V_per_m2": 10.3, "asymmetry": 0.34, "isotope": "105Pd", "quadrupole_coupling_size_MHz": 165, "highest_NQR_line_MHz": 48.4}, "Pd2": {"Vzz_1e21_V_per_m2": 3.44, "asymmetry": 0.29, "isotope": "105Pd", "quadrupole_coupling_size_MHz": 54.9, "highest_NQR_line_MHz": 16.2}, "Pd3": {"Vzz_1e21_V_per_m2": 1.64, "asymmetry": 0.17, "isotope": "105Pd", "quadrupole_coupling_size_MHz": 26.2, "highest_NQR_line_MHz": 7.81}, "Pd4": {"Vzz_1e21_V_per_m2": 5.77, "asymmetry": 0.68, "isotope": "105Pd", "quadrupole_coupling_size_MHz": 92.1, "highest_NQR_line_MHz": 25.7}, "Pt1": {"Vzz_1e21_V_per_m2": 5.57, "asymmetry": 0.34, "Vzz_axis": "along its bonds to Pt and Ta"}, "Pt2": {"Vzz_1e21_V_per_m2": 6.59, "asymmetry": 0.31, "Vzz_axis": "along its bonds to Pd and Ta"}}}, "structure": {"cell": {"a": 4.793, "b": 5.569, "c": 7.367, "alpha": 67.7, "beta": 89.96, "gamma": 90.09}, "sites": [["Ta", "1a", 0, 0, 0], ["Pd", "1c", 0, 0.5, 0], ["Pd", "2i", 0.1672, 0.0852, 0.3285], ["Pd", "2i", 0.3353, 0.6666, 0.6656], ["Pd", "2i", 0.4995, 0.7516, 0.9995], ["Pt", "2i", 0.164, 0.5904, 0.3272], ["Pt", "2i", 0.328, 0.1637, 0.6754]], "relaxed_in": "r²SCAN", "starting_structure": "a calculated one from the Alexandria database"}, "ground_state": {"method": "r²SCAN", "program": "our DFT code", "energy_above_hull_meV_per_atom": 37, "magnetic_order": "none"}, "notes_on_the_results": {"notes": ["By Löwdin's projections in our DFT code, Pt1's d orbitals hold 8.97 electrons, and dxy + dx²−y² − (dxz + dyz)/2 − dz² is +0.05, with z along the axis of Vzz; Pt2's d orbitals hold 8.99 electrons, and dxy + dx²−y² − (dxz + dyz)/2 − dz² is +0.07, with z along the axis of Vzz. These counts move charge from anions to cations, so they compare only between sites with like neighbours, and to about 0.03 electron. A positive imbalance makes Vzz more positive, but uneven p orbitals, which aren't counted, often outweigh it.", "The gradient at Pd1, Pd2, Pd3, Pd4, Pt1 and Pt2 is what is left of large parts that cancel. In our repeats of gradients over 0.3 × 10²¹ V/m² that passed our other checks, our DFT code's and VASP's sizes differed by over a quarter at 3 of 36 sites of Pd.", "At Ta, Pd1, Pd2, Pd3 and Pd4, a coarser mesh of k-points may change the gradient by up to a quarter, or by 0.04 × 10²¹ V/m² where it is small.", "We haven't compared a gradient at Pt1 and Pt2 with measurement, so the known error doesn't cover it."]}, "run_times": {"this_property": ["Our DFT code, r²SCAN single point with electric field gradients (12 atoms, 1,120 k-points): 73 s on 16 vCPUs (Intel Xeon).", "Our DFT code, r²SCAN single point with electric field gradients on a coarser k-mesh as a check (12 atoms, 576 k-points): 1.9 min on 16 vCPUs (Intel Xeon).", "Our DFT code, r²SCAN single point (12 atoms, 576 k-points): 26 s on 16 vCPUs (AMD EPYC).", "Together these used 56 vCPU-minutes."]}}